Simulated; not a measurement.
{"formula": "FrCuF5", "space_group": "Immm", "property": "electric field gradients and quadrupole couplings", "method": {"name": "r²SCAN", "program": "dft", "known_error": "In our tests on 74 crystals, none a known magnet or with a U, 83 quadrupole couplings lay typically 10% from the measured ones, but small ones can be far off, and in four salts with nearly degenerate d orbitals Fe's Mössbauer splittings were mostly 1.6 to 3 times too large."}, "notes": ["The gradients are for atoms at rest. Vzz is the tensor's principal value of largest size. A coupling is the size of eQVzz/h, for the isotope's tabulated quadrupole moment Q (Stone, IAEA, INDC(NDS)-0833, 2021). A site's number counts its element's sites in the structure's order.", "We haven't compared a gradient at Fr with measurement, so the known error doesn't cover it.", "The gradients are those of the magnetic state, whose order, uneven filling of the orbitals or slight distortion can give a site a gradient or an asymmetry that the structure's symmetry forbids. Where it makes a site's atoms differ, the largest is given. An NQR line leaves out the hyperfine field of that order, which would split it.", "The values leave out spin–orbit coupling.", "The remaining notes are on the crystal's structure and ground state.", "Nearly all the compounds of Fr from which the hull is built are copies of like elements' compounds, so a missing competing phase is likelier than usual.", "r²SCAN can choose the wrong magnetic order, or give one to a crystal that really has none."], "caution": "The crystal's structure or ground state is in some doubt; see the notes after the results.", "values": {"sites": {"Fr": {"Vzz_1e21_V_per_m2": 22.3, "asymmetry": 0.21}, "Cu": {"Vzz_1e21_V_per_m2": -4.97, "asymmetry": 0.02, "Vzz_axis": "along a (towards a neighbouring F)", "isotope": "63Cu", "quadrupole_coupling_size_MHz": 26.4, "highest_NQR_line_MHz": 13.2}, "F1": {"Vzz_1e21_V_per_m2": 28.6, "asymmetry": 0.04}, "F2": {"Vzz_1e21_V_per_m2": 26.0, "asymmetry": 0.0}}}, "structure": {"cell": {"a": 3.929, "b": 7.058, "c": 8.531}, "sites": [["Fr", "2a", 0, 0, 0], ["Cu", "2c", 0.5, 0.5, 0], ["F", "2d", 0.5, 0, 0.5], ["F", "8l", 0, 0.1772, 0.355]], "relaxed_in": "r²SCAN", "starting_structure": "a guess, made by putting other elements into another crystal's structure, with its cell estimated from like compounds, by learned potentials and a fit to DFT's volumes"}, "ground_state": {"method": "r²SCAN", "program": "dft", "energy_above_hull_meV_per_atom": 4, "magnetic_order": "antiferromagnetic"}, "notes_on_the_results": {"notes": ["By Löwdin's projections, Cu's d orbitals hold 8.72 electrons, and dxy + dx²−y² − (dxz + dyz)/2 − dz² is −0.30, with z along the axis of Vzz. These counts move charge from anions to cations, so they compare only between sites with like neighbours, and to about 0.03 electron. A positive imbalance makes Vzz more positive, but uneven p orbitals, which aren't counted, often outweigh it.", "The remaining notes are on the crystal's structure and ground state.", "Without a U, the gap in r²SCAN of a compound with moments on an open d shell can be several times too narrow."]}, "run_times": {"this_property": ["r²SCAN single point with electric field gradients (14 atoms, 432 k-points, spin-polarised): 49 s on 16 vCPUs (Intel Xeon).", "r²SCAN single point (14 atoms, 432 k-points, spin-polarised): 60 s on 16 vCPUs (Intel Xeon).", "Together these used 29 vCPU-minutes."]}}